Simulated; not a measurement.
{"material": "Pt(001) on Pd-ended PdCoO₂(0001) (delafossite structure)", "family": "metal films on metallic oxides", "design": {"metal": "Pt(001)", "substrate": "PdCoO2(0001):Pd"}, "interface": "Pt(001) on Pd-ended PdCoO₂(0001) (delafossite structure)", "metal_structure": "fcc", "model": "A clean film on a clean face, at 0 K. It is strained to a common cell with at least six of its atoms to a layer, and never to a smaller one or a multiple of that, even where the two lattices match, so it usually meets the face at many different sites. The work of adhesion is the work to part them, or twice the metal's surface energy if that is less. The contact angle follows from it by the Young–Dupré equation.", "method": "r²SCAN+rVV10 with PAW at 450 eV, in the DFT code. The learned potential PET-MAD searched for the face's reconstruction and the film's placing, and DFT relaxed the lowest that it found, with the ceramic's lower half held and the film's outer layers rigid. There is no dipole correction. Each material's crystal and surface energy, and an insulator's band edges, were calculated once beforehand, and aren't among this design's timed runs.", "check_against_measurements": {"summary": "No measurement of wetting was found for these crystals, so the values are unchecked. On insulating oxides and halides, the same method's changes were 0.73 J/m² off, against 0.84 for predicting none.", "properties": {}}, "warnings": ["This face's ending names its highest atoms, or an ionic crystal's highest cation, which needn't make up its whole outer plane."], "caution": "Some of these results are doubtful; see the notes after them.", "work_of_adhesion_J_per_m2": 4.49, "work_to_part_J_per_m2": 4.49, "work_to_part_before_sides_relax_J_per_m2": 4.55, "work_to_part_by_PET_MAD_J_per_m2": 3.64, "contact_angle_degrees": 37, "metal_surface_energy_J_per_m2": 2.5, "ceramic_surface_energy_mean_of_both_faces_J_per_m2": 2.5, "first_layer_above_highest_ceramic_atom_angstrom": 2.22, "first_layer_to_nearest_ceramic_atom": {"Pt–Pd": {"least_angstrom": 2.49, "mean_angstrom": 2.58}, "Pt–O": {"least_angstrom": 4.5, "mean_angstrom": 4.52}, "Pt–Co": {"least_angstrom": 5.27, "mean_angstrom": 5.44}}, "in_the_top_angstrom_of_a_cell_of_the_bare_face": "1 Pd", "area_angstrom2": 82.3, "film_principal_strains": [0.0136, -0.0424], "angle_as_laid_between_film_shortest_in_plane_bond_and_face_shortest_repeat_degrees": 13.9, "k_mesh": [3, 3, 1], "crystals": ["PdCoO₂ is indexed in R-3m, with a = 2.814 Å, c = 17.721 Å, as DFT relaxed it. It started from the Materials Project's entry mp-18919, which PET-MAD relaxed first."], "structure_relaxed_by_PET_MAD": {"cell_angstrom": [[-4.221, 7.31, 0.0], [-7.034, -7.31, 0.0], [0.0, 0.0, 29.183]], "elements": ["Pd", "Pd", "Pd", "Pd", "Pd", "Pd", "Pd", "Pd", "Pd", "Pd", "Pd", "Pd", "O", "O", "O", "O", "O", "O", "O", "O", "O", "O", "O", "O", "Co", "Co", "Co", "Co", "Co", "Co", "Co", "Co", "Co", "Co", "Co", "Co", "O", "O", "O", "O", "O", "O", "O", "O", "O", "O", "O", "O", "Pd", "Pd", "Pd", "Pd", "Pd", "Pd", "Pd", "Pd", "Pd", "Pd", "Pd", "Pd", "O", "O", "O", "O", "O", "O", "O", "O", "O", "O", "O", "O", "Co", "Co", "Co", "Co", "Co", "Co", "Co", "Co", "Co", "Co", "Co", "Co", "O", "O", "O", "O", "O", "O", "O", "O", "O", "O", "O", "O", "Pt", "Pt", "Pt", "Pt", "Pt", "Pt", "Pt", "Pt", "Pt", "Pt", "Pt", "Pt", "Pt", "Pt", "Pt", "Pt", "Pt", "Pt", "Pt", "Pt", "Pt", "Pt", "Pt", "Pt", "Pt", "Pt", "Pt", "Pt", "Pt", "Pt", "Pt", "Pt", "Pt", "Pt", "Pt", "Pt", "Pt", "Pt", "Pt", "Pt", "Pt", "Pt", "Pt", "Pt"], "positions_angstrom": [[-7.046, -0.77, 15.377], [-5.604, 1.66, 15.349], [-4.212, 4.045, 15.289], [-5.633, -3.196, 15.337], [-4.26, -0.786, 15.312], [-2.8, 1.61, 15.334], [-8.424, -3.301, 15.33], [-8.442, 1.657, 15.458], [-7.035, 4.098, 15.304], [-1.448, -0.846, 15.324], [-7.028, -5.716, 15.436], [-9.845, -0.875, 15.382], [-7.051, -0.802, 13.284], [-5.63, 1.644, 13.271], [-4.215, 4.056, 13.244], [-5.625, -3.232, 13.274], [-4.242, -0.797, 13.252], [-2.811, 1.616, 13.263], [-8.432, -3.257, 13.266], [-8.441, 1.642, 13.308], [-7.036, 4.083, 13.254], [-1.424, -0.824, 13.26], [-7.028, -5.699, 13.299], [-9.861, -0.827, 13.29], [-8.452, 0.009, 12.34], [-7.045, 2.445, 12.324], [-5.63, 4.874, 12.299], [-7.039, -2.43, 12.32], [-5.644, 0.011, 12.316], [-4.221, 2.436, 12.305], [-9.845, -2.438, 12.312], [-5.63, -4.872, 12.339], [-4.23, -2.427, 12.307], [-2.822, -0.0, 12.306], [-8.434, -4.88, 12.321], [-11.258, -0.003, 12.329], [-8.442, -1.613, 11.361], [-7.054, 0.822, 11.364], [-5.632, 3.246, 11.35], [-7.03, -4.06, 11.362], [-5.64, -1.613, 11.354], [-4.231, 0.812, 11.351], [-2.804, 3.244, 11.352], [-9.854, 0.817, 11.371], [-4.23, -4.058, 11.36], [-2.82, -1.622, 11.346], [-1.404, 0.808, 11.357], [-4.215, 5.688, 11.353], [-8.441, -1.624, 9.357], [-7.034, 0.812, 9.357], [-5.627, 3.249, 9.357], [-7.034, -4.061, 9.357], [-5.627, -1.624, 9.357], [-4.22, 0.812, 9.357], [-2.814, 3.249, 9.357], [-9.848, 0.812, 9.357], [-4.221, -4.061, 9.357], [-2.814, -1.624, 9.357], [-1.407, 0.812, 9.357], [-4.22, 5.686, 9.357], [-8.435, -1.63, 7.378], [-7.028, 0.807, 7.378], [-5.622, 3.243, 7.378], [-7.028, -4.067, 7.378], [-5.622, -1.63, 7.378], [-4.215, 0.807, 7.378], [-2.808, 3.243, 7.378], [-9.842, 0.807, 7.378], [-4.215, -4.067, 7.378], [-2.808, -1.63, 7.378], [-1.401, 0.807, 7.378], [-4.215, 5.68, 7.378], [-7.027, -0.819, 6.389], [-5.62, 1.618, 6.389], [-4.214, 4.055, 6.389], [-5.62, -3.255, 6.389], [-4.214, -0.819, 6.389], [-2.807, 1.618, 6.389], [-8.434, -3.255, 6.389], [-8.434, 1.618, 6.389], [-7.027, 4.055, 6.389], [-1.4, -0.819, 6.389], [-7.027, -5.692, 6.389], [-9.841, -0.819, 6.389], [-8.434, -0.006, 5.5], [-7.027, 2.43, 5.5], [-5.62, 4.867, 5.5], [-7.027, -2.443, 5.5], [-5.62, -0.006, 5.5], [-4.213, 2.43, 5.5], [-9.841, -2.443, 5.5], [-5.62, -4.88, 5.5], [-4.213, -2.443, 5.5], [-2.807, -0.006, 5.5], [-8.434, -4.88, 5.5], [-11.248, -0.006, 5.5], [-9.972, 2.893, 17.625], [-5.669, 9.647, 17.575], [-4.983, 7.0, 17.699], [-7.599, 6.229, 17.663], [-10.318, 5.558, 17.597], [-13.207, 4.998, 17.628], [-8.323, 8.923, 17.607], [-10.953, 8.196, 17.605], [-9.384, 0.318, 17.66], [-8.87, 11.613, 17.741], [-7.28, 3.53, 17.737], [-8.34, 1.918, 19.701], [-11.03, 1.305, 19.692], [-3.436, 5.953, 19.707], [-6.166, 5.276, 19.738], [-8.876, 4.585, 19.687], [-11.555, 3.942, 19.631], [-6.675, 7.95, 19.668], [-9.333, 7.24, 19.654], [-11.993, 6.586, 19.659], [-7.179, 10.589, 19.674], [-9.86, 9.885, 19.702], [-9.923, 2.942, 21.72], [-5.575, 9.587, 21.72], [-5.063, 6.929, 21.72], [-7.749, 6.264, 21.72], [-10.435, 5.6, 21.72], [-13.121, 4.935, 21.72], [-8.261, 8.922, 21.72], [-10.946, 8.258, 21.72], [-9.412, 0.283, 21.72], [-8.772, 11.581, 21.72], [-7.238, 3.606, 21.72], [-8.325, 1.945, 23.683], [-11.01, 1.28, 23.683], [-3.465, 5.932, 23.683], [-6.15, 5.267, 23.683], [-8.836, 4.603, 23.683], [-11.522, 3.938, 23.683], [-6.662, 7.926, 23.683], [-9.348, 7.261, 23.683], [-12.034, 6.596, 23.683], [-7.174, 10.584, 23.683], [-9.859, 9.919, 23.683]]}, "structure_relaxed_by_DFT": {"cell_angstrom": [[-4.221, 7.31, 0.0], [-7.034, -7.31, 0.0], [0.0, 0.0, 29.183]], "elements": ["Pd", "Pd", "Pd", "Pd", "Pd", "Pd", "Pd", "Pd", "Pd", "Pd", "Pd", "Pd", "O", "O", "O", "O", "O", "O", "O", "O", "O", "O", "O", "O", "Co", "Co", "Co", "Co", "Co", "Co", "Co", "Co", "Co", "Co", "Co", "Co", "O", "O", "O", "O", "O", "O", "O", "O", "O", "O", "O", "O", "Pd", "Pd", "Pd", "Pd", "Pd", "Pd", "Pd", "Pd", "Pd", "Pd", "Pd", "Pd", "O", "O", "O", "O", "O", "O", "O", "O", "O", "O", "O", "O", "Co", "Co", "Co", "Co", "Co", "Co", "Co", "Co", "Co", "Co", "Co", "Co", "O", "O", "O", "O", "O", "O", "O", "O", "O", "O", "O", "O", "Pt", "Pt", "Pt", "Pt", "Pt", "Pt", "Pt", "Pt", "Pt", "Pt", "Pt", "Pt", "Pt", "Pt", "Pt", "Pt", "Pt", "Pt", "Pt", "Pt", "Pt", "Pt", "Pt", "Pt", "Pt", "Pt", "Pt", "Pt", "Pt", "Pt", "Pt", "Pt", "Pt", "Pt", "Pt", "Pt", "Pt", "Pt", "Pt", "Pt", "Pt", "Pt", "Pt", "Pt"], "positions_angstrom": [[-6.991, -0.767, 15.349], [-5.554, 1.633, 15.346], [-4.232, 4.074, 15.283], [-5.645, -3.181, 15.337], [-4.184, -0.815, 15.292], [-2.784, 1.632, 15.339], [-8.443, -3.289, 15.324], [-8.41, 1.636, 15.435], [-7.023, 4.077, 15.285], [-1.397, -0.824, 15.294], [-7.001, -5.691, 15.413], [-9.799, -0.87, 15.357], [-7.04, -0.8, 13.282], [-5.624, 1.636, 13.277], [-4.212, 4.058, 13.24], [-5.618, -3.232, 13.278], [-4.228, -0.803, 13.246], [-2.806, 1.614, 13.271], [-8.427, -3.257, 13.269], [-8.437, 1.638, 13.316], [-7.027, 4.078, 13.245], [-1.413, -0.825, 13.25], [-7.021, -5.699, 13.306], [-9.85, -0.827, 13.287], [-8.443, 0.006, 12.336], [-7.036, 2.442, 12.323], [-5.622, 4.873, 12.292], [-7.032, -2.433, 12.32], [-5.633, 0.008, 12.315], [-4.214, 2.436, 12.307], [-9.839, -2.44, 12.309], [-5.623, -4.874, 12.338], [-4.222, -2.43, 12.304], [-2.812, 0.0, 12.304], [-8.429, -4.879, 12.321], [-11.248, -0.002, 12.325], [-8.436, -1.614, 11.356], [-7.046, 0.819, 11.36], [-5.627, 3.241, 11.344], [-7.025, -4.062, 11.359], [-5.635, -1.616, 11.35], [-4.224, 0.814, 11.348], [-2.8, 3.242, 11.348], [-9.845, 0.818, 11.366], [-4.225, -4.064, 11.356], [-2.815, -1.622, 11.34], [-1.396, 0.811, 11.353], [-4.208, 5.69, 11.346], [-8.441, -1.624, 9.357], [-7.034, 0.812, 9.357], [-5.627, 3.249, 9.357], [-7.034, -4.061, 9.357], [-5.627, -1.624, 9.357], [-4.22, 0.812, 9.357], [-2.814, 3.249, 9.357], [-9.848, 0.812, 9.357], [-4.221, -4.061, 9.357], [-2.814, -1.624, 9.357], [-1.407, 0.812, 9.357], [-4.22, 5.686, 9.357], [-8.435, -1.63, 7.378], [-7.028, 0.807, 7.378], [-5.622, 3.243, 7.378], [-7.028, -4.067, 7.378], [-5.622, -1.63, 7.378], [-4.215, 0.807, 7.378], [-2.808, 3.243, 7.378], [-9.842, 0.807, 7.378], [-4.215, -4.067, 7.378], [-2.808, -1.63, 7.378], [-1.401, 0.807, 7.378], [-4.215, 5.68, 7.378], [-7.027, -0.819, 6.389], [-5.62, 1.618, 6.389], [-4.214, 4.055, 6.389], [-5.62, -3.255, 6.389], [-4.214, -0.819, 6.389], [-2.807, 1.618, 6.389], [-8.434, -3.255, 6.389], [-8.434, 1.618, 6.389], [-7.027, 4.055, 6.389], [-1.4, -0.819, 6.389], [-7.027, -5.692, 6.389], [-9.841, -0.819, 6.389], [-8.434, -0.006, 5.5], [-7.027, 2.43, 5.5], [-5.62, 4.867, 5.5], [-7.027, -2.443, 5.5], [-5.62, -0.006, 5.5], [-4.213, 2.43, 5.5], [-9.841, -2.443, 5.5], [-5.62, -4.88, 5.5], [-4.213, -2.443, 5.5], [-2.807, -0.006, 5.5], [-8.434, -4.88, 5.5], [-11.248, -0.006, 5.5], [-9.925, 2.912, 17.635], [-5.614, 9.601, 17.588], [-5.074, 6.953, 17.709], [-7.728, 6.258, 17.699], [-10.406, 5.57, 17.616], [-13.161, 4.983, 17.644], [-8.318, 8.926, 17.616], [-11.005, 8.244, 17.598], [-9.459, 0.305, 17.662], [-8.806, 11.598, 17.74], [-7.253, 3.589, 17.728], [-8.342, 1.931, 19.671], [-11.05, 1.299, 19.668], [-3.46, 5.943, 19.682], [-6.175, 5.273, 19.698], [-8.882, 4.598, 19.67], [-11.556, 3.941, 19.626], [-6.705, 7.947, 19.659], [-9.38, 7.255, 19.64], [-12.028, 6.591, 19.64], [-7.175, 10.585, 19.653], [-9.862, 9.897, 19.675], [-9.942, 2.942, 21.658], [-5.593, 9.588, 21.658], [-5.082, 6.93, 21.658], [-7.767, 6.265, 21.658], [-10.453, 5.601, 21.658], [-13.139, 4.936, 21.658], [-8.279, 8.923, 21.658], [-10.965, 8.259, 21.658], [-9.43, 0.284, 21.658], [-8.79, 11.582, 21.658], [-7.256, 3.607, 21.658], [-8.343, 1.946, 23.621], [-11.029, 1.281, 23.621], [-3.483, 5.933, 23.621], [-6.169, 5.268, 23.621], [-8.854, 4.604, 23.621], [-11.54, 3.939, 23.621], [-6.68, 7.927, 23.621], [-9.366, 7.262, 23.621], [-12.052, 6.597, 23.621], [-7.192, 10.585, 23.621], [-9.878, 9.92, 23.621]]}, "notes_on_the_results": {"known_limit": "There is no Hubbard U, and no spin unless the metal is a magnet, so the oxide's metal ions at the cut face may be poorly described. "}, "run_times": ["search of a film's placings with PET-MAD (140 atoms): 66 s on 16 vCPUs (AMD EPYC).", "r²SCAN+rVV10 relaxation of a slab, 5 runs (44 to 140 atoms): 41 to 840 s each on 16 vCPUs (AMD EPYC, Intel Xeon)."]}